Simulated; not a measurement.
{"formula": "K2Ag2SnSe4", "space_group": "P2/c", "property": "electric field gradients and quadrupole couplings", "method": {"name": "r²SCAN+rVV10", "program": "dft", "known_error": "In our tests on 74 crystals, 83 quadrupole couplings of various elements lay typically 10% from the measured ones, and within 25% four times in five, though small ones can be far off."}, "notes": ["The gradients are for atoms at rest. Vzz is the tensor's principal value of largest size. A coupling is the size of eQVzz/h, for the isotope's tabulated quadrupole moment Q (Stone, IAEA, INDC(NDS)-0833, 2021). A site's number counts its element's sites in the structure's order.", "Spin–orbit coupling is left out, which can move the gradients at and beside Sn. In our tests it moved some heavy elements' by next to nothing, and Bi's in Bi₂Se₃ by over half.", "The remaining notes are on the crystal's structure and ground state.", "r²SCAN+rVV10 puts Cu's and Ag's filled d levels too high, so such a compound's gap is typically 0.6 to 1.1 eV too narrow, and can close."], "caution": "Some of these results are doubtful; see the notes after them.", "structure": {"cell": {"a": 7.582, "b": 5.812, "c": 12.249, "beta": 113.65}, "sites": [["K", "2a", 0, 0, 0], ["K", "2e", 0, 0.4759, 0.25], ["Ag", "4g", 0.5019, 0.2495, 0.0298], ["Sn", "2f", 0.5, 0.7489, 0.25], ["Se", "4g", 0.2629, 0.0294, 0.8092], ["Se", "4g", 0.2638, 0.4762, 0.5739]], "relaxed_in": "r²SCAN+rVV10", "starting_structure": "a measured one from the Crystallography Open Database"}, "values": {"sites": {"K1": {"Vzz_1e21_V_per_m2": -1.42, "asymmetry": 0.55, "Vzz_axis": "towards a neighbouring Se", "isotope": "39K", "quadrupole_coupling_size_MHz": 2.07, "highest_NQR_line_MHz": 1.09}, "K2": {"Vzz_1e21_V_per_m2": 0.94, "asymmetry": 0.12, "Vzz_axis": "towards a neighbouring Se", "isotope": "39K", "quadrupole_coupling_size_MHz": 1.38, "highest_NQR_line_MHz": 0.69}, "Ag": {"Vzz_1e21_V_per_m2": -7.22, "asymmetry": 0.86}, "Sn": {"Vzz_1e21_V_per_m2": -4.12, "asymmetry": 0.39}, "Se1": {"Vzz_1e21_V_per_m2": 25.2, "asymmetry": 0.58}, "Se2": {"Vzz_1e21_V_per_m2": 25.5, "asymmetry": 0.56}}}, "ground_state": {"method": "r²SCAN+rVV10", "program": "dft", "energy_above_hull_meV_per_atom": 0, "magnetic_order": "none"}, "notes_on_the_results": {"notes": ["Where the asymmetry is near 1, Vzz's sign and axis say little."]}, "run_times": {"this_property": ["r²SCAN+rVV10 single point with electric field gradients (18 atoms, 80 k-points): 16 s on 16 vCPUs (AMD EPYC)."]}}